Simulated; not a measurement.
{"formula": "ZnSb", "space_group": "Pbca", "property": "sound speeds, the Debye temperature, and rough estimates of the thermal conductivity", "method": {"name": "Christoffel's equation for sound, starting from the crystal as relaxed in r²SCAN+rVV10", "program": "dft", "run_in": "r²SCAN+rVV10", "by_quantity": ["Debye temperature, longitudinal speed of sound, transverse speed of sound: r²SCAN+rVV10, from the elastic constants"], "in_general": "The elastic constants, from strained cells in the ground state's own method, give the speeds and the Debye temperature. Cahill's model gives the conductivity of a glass, and Slack's formula a rough one for the crystal, with no scattering calculated and the anharmonicity guessed from Poisson's ratio. In our test on 51 measured crystals, with r²SCAN's elastic constants, Slack's was typically off by a factor of 2.6, either way. The ground state's own program gives the stresses. Our own scripts fit the elastic constants to them, and apply the published formulas."}, "structure": {"cell": {"a": 6.186, "b": 7.69, "c": 8.087}, "sites": [["Zn", "8c", 0.0375, 0.1043, 0.1269], ["Sb", "8c", 0.1422, 0.5838, 0.8911]], "relaxed_in": "r²SCAN+rVV10", "starting_structure": "a measured one from the Crystallography Open Database"}, "values": {"longitudinal_sound_speed_of_a_polycrystal_in_km/s": 4.06, "shear_sound_speed_of_a_polycrystal_in_km/s": 2.36, "Debye_mean_of_the_sound_speeds_in_km/s": 2.6, "highest_sound_speed_in_any_direction_in_km/s": 4.29, "lowest_sound_speed_in_any_direction_in_km/s": 1.88, "acoustic_impedance_of_a_polycrystal_in_MRayl": 26.2, "Debye_temperature_from_the_elastic_constants_in_K": 269, "least_lattice_thermal_conductivity_at_300_K_by_Cahill's_model_in_W/(m_K)": 0.56, "lattice_thermal_conductivity_at_300_K_by_Slack's_formula_in_W/(m_K)": 4.0}, "notes_on_the_results": {"notes": ["Sound, from the elastic constants by the DFT code's r²SCAN+rVV10: in a polycrystal 4.06 km/s lengthwise and 2.36 in shear, from a bulk modulus of 58.6 GPa, a shear modulus of 35.9 GPa and a density of 6.46 g/cm³. Its acoustic impedance is 26.2 MRayl.", "The three waves' speeds in km/s are 4.02, 2.75 and 2.45 along a; 4.24, 2.45 and 1.88 along b; 4.03, 2.75 and 1.88 along c. Over all directions they range from 1.88 to 4.29.", "Debye temperature: 269 K, from a mean speed of 2.60 km/s, which is over the single crystal's directions and weights the slowest waves most.", "Cahill's model gives 0.56 W/(m K) at 300 K for the conductivity that its lattice would have as a glass, which is roughly the least that it could have.", "Slack's formula gives 4 W/(m K) at 300 K, for 16 atoms in the primitive cell and a Grüneisen parameter of 1.48, which is only guessed from Poisson's ratio, 0.25. No scattering of phonons was calculated."]}, "run_times": {"this_calculation": ["r²SCAN+rVV10 relaxation in a fixed cell for the elastic constants, 7 runs (16 atoms, 160 k-points): from 37 s (3 steps) to 2.4 min (5 steps) on 16 vCPUs, summing to 9.6 min."]}}